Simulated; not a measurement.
{"formula": "ZnSiO3", "space_group": "C2/c", "property": "Seebeck coefficient against doping and temperature", "of": {"carriers": "electrons"}, "method": {"name": "Boltzmann equation at a constant relaxation time, on r²SCAN's bands with spin–orbit coupling", "program": "The DFT code and BoltzTraP2 26.3.1", "known_error": "In our only tests with gaps over 1 eV in r²SCAN, on three oxides and TiCoSb, whose gaps reach 2.2 eV, it fell short of all 14 measured coefficients, typically by a third."}, "notes": ["BoltzTraP2 interpolated the bands from 155 k-points that symmetry leaves distinct, and misses further points near the edges by about 3 meV.", "Each mass is that of one parabolic band with as many electrons and the same conductivity or Seebeck coefficient.", "The values without an axis are for grains of all orientations side by side. In so low a symmetry the axes are the conductivity's principal ones, which are found anew at each doping and temperature.", "While one sign of carrier conducts, the coefficient depends on how the relaxation time changes with energy, and not on its length. The second set of values has scattering in proportion to the density of states, which in doped crystals missed measurements by more, nearly always falling short, and sometimes had the wrong sign.", "The highest power factor is sought among the dopings of 10¹⁷ to 10²¹ per cm³ that give the coefficient the carriers' own sign, and leave the Fermi level within 0.5 eV of the gap.", "Doping only moves the Fermi level in the static crystal's bands, which is crude at 10²¹ per cm³. Phonon drag and polarons are left out, and whether the crystal can be so doped or so heated isn't calculated.", "The remaining notes are on the crystal's structure and ground state.", "The measured crystal that matches it was made under high pressure, and may be only metastable at normal pressure.", "The gap in r²SCAN is typically 20 to 30% too narrow, by our tests."], "caution": "Some of these results are doubtful; see the notes after them.", "structure": {"cell": {"a": 9.8, "b": 9.205, "c": 5.294, "beta": 111.73}, "sites": [["Zn", "4e", 0, 0.109, 0.25], ["Zn", "4e", 0, 0.7661, 0.25], ["Si", "8f", 0.1976, 0.4154, 0.2334], ["O", "8f", 0.1207, 0.2606, 0.1253], ["O", "8f", 0.1231, 0.0865, 0.644], ["O", "8f", 0.1448, 0.4735, 0.4737]], "relaxed_in": "r²SCAN", "starting_structure": "a measured one from the Crystallography Open Database"}, "values": {"net_doping_per_cm3": [1e+18, 1e+19, 1e+20, 1e+21], "seebeck_coefficient_microvolt_per_K": {"300 K": [-384, -195, -59, null], "600 K": [-474, -279, -110, null], "900 K": [-528, -331, -150, null]}, "seebeck_coefficient_with_scattering_by_density_of_states_microvolt_per_K": {"300 K": [-335, -154, -38, null], "600 K": [-426, -233, -75, null], "900 K": [-478, -282, -108, null]}, "seebeck_coefficient_by_axis_microvolt_per_K": {"best conducting": {"300 K": [-384, -196, -60, null], "600 K": [-474, -279, -110, null], "900 K": [-528, -331, -150, null]}, "second": {"300 K": [-384, -195, -59, null], "600 K": [-474, -279, -110, null], "900 K": [-528, -331, -151, null]}, "third": {"300 K": [-384, -195, -59, null], "600 K": [-474, -279, -110, null], "900 K": [-527, -331, -150, null]}}, "conductivity_over_relaxation_time_1e18_per_ohm_m_s": {"300 K": [0.065, 0.65, 6.2, null], "600 K": [0.064, 0.63, 6.1, null], "900 K": [0.062, 0.62, 6.0, null]}, "conductivity_over_relaxation_time_by_axis_1e18_per_ohm_m_s": {"best conducting": {"300 K": [0.074, 0.74, 7.1, null], "600 K": [0.073, 0.72, 7.0, null], "900 K": [0.071, 0.7, 6.8, null]}, "second": {"300 K": [0.063, 0.63, 6.0, null], "600 K": [0.061, 0.61, 5.9, null], "900 K": [0.06, 0.59, 5.8, null]}, "third": {"300 K": [0.058, 0.58, 5.5, null], "600 K": [0.057, 0.56, 5.4, null], "900 K": [0.055, 0.55, 5.3, null]}}, "fermi_level_above_the_conduction_band_bottom_eV": {"300 K": [-0.05, 0.02, 0.17, null], "600 K": [-0.15, -0.03, 0.16, null], "900 K": [-0.28, -0.1, 0.14, null]}, "conductivity_mass_in_electron_masses": {"300 K": [0.43, 0.43, 0.45, null], "600 K": [0.44, 0.45, 0.46, null], "900 K": [0.46, 0.46, 0.47, null]}, "seebeck_mass_in_electron_masses": {"300 K": [0.43, 0.43, 0.43, null], "600 K": [0.43, 0.43, 0.44, null], "900 K": [0.43, 0.44, 0.44, null]}, "highest_power_factor_over_relaxation_time_1e10_W_per_m_K2_s": {"300 K": 2.7, "600 K": 7.6, "900 K": 14}, "doping_at_that_power_factor_per_cm3": {"300 K": 3e+19, "600 K": 7e+19, "900 K": 1e+20}, "seebeck_coefficient_at_that_power_factor_microvolt_per_K": {"300 K": -130, "600 K": -134, "900 K": -135}, "gap_of_these_bands_eV": 4.21}, "ground_state": {"method": "r²SCAN", "program": "dft", "energy_above_hull_meV_per_atom": 28, "magnetic_order": "none"}, "notes_on_the_results": {"notes": ["The bands have a gap of 4.21 eV, against a gap of 4.21 eV without spin–orbit coupling.", "Within 0.3 eV of their bottom, the conduction bands have minima at Γ (one valley).", "A null Seebeck coefficient at one doping is where the Fermi level would lie over 0.5 eV beyond the gap, which wasn't calculated."]}, "run_times": {"this_property": ["r²SCAN+SOC single point with band energies, 3 runs (20 atoms, 45 k-points): from 66 s (bands at 41 k-points) to 98 s (bands at 100 k-points) on 16 vCPUs (AMD EPYC), summing to 4.1 min.", "BoltzTraP2, band interpolation and Boltzmann transport (20 atoms, 12 bands, 155 irreducible k-points): 7 s on 4 vCPUs (AMD EPYC).", "BoltzTraP2, band interpolation and search for valleys (20 atoms, 12 bands, 155 irreducible k-points): 4 s on 4 vCPUs (AMD EPYC).", "Together these used 67 vCPU-minutes."]}}